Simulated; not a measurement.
{"formula": "Ag2GaAl2", "space_group": "R-3m", "property": "optical response and colour of a metal", "method": {"name": "r²SCAN", "program": "dft", "known_error": "In our tests on 21 metals, its reflectance near 633 nm missed the measured one by 4 percentage points in the median, but by 19 to 28 in copper, TiN and AuAl₂, and in an earlier test by 38 in VN."}, "notes": ["The spectrum is that of independent particles, without local fields or spin–orbit coupling. The free electrons' damping isn't calculated, but taken as 0.1 eV. The transitions between bands are smeared by 0.1 eV, and their lifetimes, which would smooth peaks and dips, are left out.", "A reflectance is a flat surface's at normal incidence, and the colour is that of its mirror reflection in daylight. They and ε are means over polarisations. The film is free-standing and has that mean ε, and the sunlight is AM1.5G. The sphere is far smaller than the wavelength, and a value for a range is a mean over photon energy.", "r²SCAN puts the filled d bands of Ag too high, so any transitions from them begin too low, in a true metal by some tenths of an eV.", "The lowest plasmon is taken as the first energy at which ε₁ rises through zero with an ε₂ under 2, or under 5 if that zero is sharp. The strongest peak of energy loss can lie far higher. Over 8 eV ε₁ often grazes zero, so the plasmon can be many eV wide, and another zero could have counted. Its energy hasn't been tested against measurement."], "structure": {"cell": {"a": 2.972, "c": 32.623}, "sites": [["Ag", "6c", 0, 0, 0.2028], ["Ga", "3a", 0, 0, 0], ["Al", "6c", 0, 0, 0.3991]], "relaxed_in": "r²SCAN", "starting_structure": "a calculated one from the Alexandria database"}, "values": {"unscreened_plasma_energy_of_free_electrons_eV": 7.48, "least_unscreened_plasma_energy_over_polarisations_eV": 6.23, "polarisation_of_plasmon_and_onset": "across c", "lowest_plasmon_eV": 11.98, "interband_onset_eV": null, "reflectance_percent": {"450 nm": 83, "550 nm": 81, "633 nm": 81, "650 nm": 80}, "permittivity_at_633_nm": {"ε1": -31, "ε2": 32}, "interband_ε2": {"0.5 eV": 125, "0.75 eV": 101, "1 eV": 64, "1.25 eV": 56, "1.5 eV": 43, "2 eV": 30, "3 eV": 11, "5 eV": 2.4}, "plasmonic_quality_−ε1/ε2_at_633_nm": 0.97, "colour_CIELAB": {"L*": 92, "a*": 0, "b*": -1, "C*": 1}, "sunlight_absorbed_by_an_opaque_piece_percent": 19, "daylight_through_a_10_nm_film_percent": 11, "width_of_hyperbolic_range_eV": 0.0, "absorption_of_a_small_sphere_in_water_um2_per_um3": {"400 to 700 nm": 5.2, "700 to 1350 nm": 1.8}, "mean_interband_ε2_from_800_to_2500_nm": 76}, "ground_state": {"method": "r²SCAN", "program": "dft", "energy_above_hull_meV_per_atom": 42, "magnetic_order": "none"}, "notes_on_the_results": {"notes": ["The free electrons' plasma energy is 7.48 eV (8.0 across c and 6.2 along c). The plasmon is given for light polarised across c, where the crystal conducts best. With the transitions between bands, the lowest plasmon lies at 11.98 eV, where that polarisation's ε₁ rises through zero and ε₂, with the free electrons' part, is 0.87.", "Up to 8 eV, the mean ε₂ of the transitions between bands has a local peak of 129 at 0.6 eV. For light polarised across c, the ε₂ of the transitions between bands is already over 1 at 0.3 eV, the lowest energy that is looked at, so no onset is given. A clear window, in which it stays under 1 just above the plasmon, is looked for only where the plasmon lies under 5 eV.", "At 633 nm, by axis, ε is −41 + 25i across c and −13 + 46i along c. Depending on the polarisation, it reflects 85% across c and 71% along c, a contrast of 15 points by the unrounded values.", "The absorption of a small sphere of it in water has no strong, clear peak between 0.5 and 5 eV, but rises to 141 μm² per μm³ by 5 eV. The sphere's plasmon needs ε₁ near −3.5 and a small ε₂.", "From 1.09 eV to 1.40 eV, ε₁ is negative for one polarisation and positive for another. But to count as hyperbolic it has to be larger in size than ε₂ in both, and no such range is 0.05 eV wide. Within that stretch it comes nearest at 1.20 eV, where ε is −67 + 66i across c and 10 + 48i along c."]}, "run_times": {"this_property": ["r²SCAN single point with independent-particle optics (5 atoms, 1,024 k-points, 56 bands, k·p interpolation between the k-points): 41 s on 4 vCPUs (AMD EPYC)."]}}